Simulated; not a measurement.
{"formula": "LiAmSiO4", "space_group": "P2_1/c", "property": "electric field gradients and quadrupole couplings", "method": {"name": "r²SCAN", "program": "dft", "known_error": "In our tests on 74 crystals, none a known magnet or with a U, 83 quadrupole couplings lay typically 10% from the measured ones, but small ones can be far off, and in four salts with nearly degenerate d orbitals Fe's Mössbauer splittings were mostly 1.6 to 3 times too large."}, "notes": ["The gradients are for atoms at rest. Vzz is the tensor's principal value of largest size. A coupling is the size of eQVzz/h, for the isotope's tabulated quadrupole moment Q (Stone, IAEA, INDC(NDS)-0833, 2021). A site's number counts its element's sites in the structure's order.", "Spin–orbit coupling is left out, which can move the gradients at and beside Am. In our tests it moved some heavy elements' by next to nothing, and Bi's in Bi₂Se₃ by over half.", "The gradients are those of the magnetic state, whose order, uneven filling of the orbitals or slight distortion can give a site a gradient or an asymmetry that the structure's symmetry forbids. Where it makes a site's atoms differ, the largest is given. An NQR line leaves out the hyperfine field of that order, which would split it.", "The remaining notes are on the crystal's structure and ground state.", "Nearly all the compounds of Am from which the hull is built are copies of like elements' compounds, so a missing competing phase is likelier than usual.", "A partly filled 5f shell has several states in r²SCAN, and a calculation can end in one that is up to 0.1 eV per atom above the lowest, with another gap and another ranking of the magnetic orders. In our tests against measurement, r²SCAN bound trivalent americium too weakly, by about 0.8 eV for each Am atom, and tetravalent by 0.4. So it can make americium divalent where it really isn't.", "The ground state's moments on americium are the spins alone, without the orbital moments that spin–orbit coupling brings. In trivalent americium, the usual kind, the orbital moment cancels the spin, so americium may really have no moment.", "r²SCAN puts the filled 5f levels of americium too high and the empty ones too low, so the real gap may be much wider than r²SCAN's, as it was by 1.5 to 2 eV in our tests of three dioxides.", "The ground state's two gaps alone don't show whether spin–orbit coupling has inverted the bands.", "With spin–orbit coupling a gap in r²SCAN is usually too narrow, unless the bands are inverted, so it needn't be nearer the real one than the gap without.", "r²SCAN can choose the wrong magnetic order, or give one to a crystal that really has none."], "structure": {"cell": {"a": 5.542, "b": 6.289, "c": 11.079, "beta": 112.52}, "sites": [["Li", "4e", 0.0698, 0.1341, 0.4281], ["Am", "4e", 0.4482, 0.6231, 0.6485], ["Si", "4e", 0.0875, 0.6529, 0.3572], ["O", "4e", 0.1715, 0.6614, 0.9685], ["O", "4e", 0.2154, 0.065, 0.9417], ["O", "4e", 0.2276, 0.1406, 0.2204], ["O", "4e", 0.2271, 0.6611, 0.2507]], "relaxed_in": "r²SCAN", "starting_structure": "a guess, made by putting other elements into another crystal's structure, with its cell estimated from like compounds, by learned potentials and a fit to DFT's volumes"}, "values": {"sites": {"Li": {"Vzz_1e21_V_per_m2": -0.184, "asymmetry": 0.27, "Vzz_axis": "towards a neighbouring O", "isotope": "7Li", "quadrupole_coupling_size_MHz": 0.178, "highest_NQR_line_MHz": 0.09}, "Am": {"Vzz_1e21_V_per_m2": null}, "Si": {"Vzz_1e21_V_per_m2": 2.01, "asymmetry": 0.38}, "O1": {"Vzz_1e21_V_per_m2": 3.94, "asymmetry": 0.22, "isotope": "17O", "quadrupole_coupling_size_MHz": 2.44, "highest_NQR_line_MHz": 0.724}, "O2": {"Vzz_1e21_V_per_m2": 3.53, "asymmetry": 0.35, "isotope": "17O", "quadrupole_coupling_size_MHz": 2.18, "highest_NQR_line_MHz": 0.64}, "O3": {"Vzz_1e21_V_per_m2": 4.54, "asymmetry": 0.36, "isotope": "17O", "quadrupole_coupling_size_MHz": 2.81, "highest_NQR_line_MHz": 0.823}, "O4": {"Vzz_1e21_V_per_m2": 4.34, "asymmetry": 0.17, "isotope": "17O", "quadrupole_coupling_size_MHz": 2.69, "highest_NQR_line_MHz": 0.802}}}, "ground_state": {"method": "r²SCAN", "program": "dft", "energy_above_hull_meV_per_atom": 12, "magnetic_order": "antiferromagnetic"}, "notes_on_the_results": {"notes": ["In 10²¹ V/m², Vzz comes out as +20.6 (asymmetry 0.16) at Am. That isn't given as a value, since the f shell may be partly filled, and this calculation can't be relied on for which of its orbitals are filled."]}, "run_times": {"this_property": ["r²SCAN single point with electric field gradients (28 atoms, 108 k-points, spin-polarised): 59 s on 16 vCPUs (Intel Xeon)."]}}